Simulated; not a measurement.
{"material": "amorphous Zr₀.₉La₀.₁O₁.₁₉N₀.₅₁ on GaN", "family": "amorphous insulators on GaN and silicon carbide", "design": {"channel": "GaN", "host": "Zr", "guest": "La", "share": 0.1, "nitrogen": 0.3}, "what": "one cell of amorphous Zr₀.₉La₀.₁O₁.₁₉N₀.₅₁", "formula": "La4Zr35N20O46", "method": "Quenched from the melt with the learned potential PET-MAD, which also gave the vibrations, and relaxed with its cell in r²SCAN (our DFT code). The gap with vibrations is from one snapshot, so its difference from the gap at rest is noisy. A gap is at Γ. It passes over one filled level for every 20 anions, and up to as many empty ones that are spread over fewer than ten atoms. The optical permittivity is from r²SCAN in VASP.", "check_against_measurements": {"summary": "Barriers for holes were compared with 18 photoemission values from three groups, mostly of simple oxides on GaN. A change of insulator within one group's values was 0.63 eV off, against 1.03 eV for predicting no change, but among the metal oxides alone it was hardly better than predicting no change. Barriers for electrons failed the same check (1.6 eV off, no better than no change), and oxynitrides, the interface's own dipole and the other properties are unchecked.", "properties": {"barrier for holes": {"bar": "missed, with an error in a change of 0.63 eV, where 0.5 was allowed and predicting no change gives 1.03", "least_change_taken_as_resolved": "0.65 eV"}}, "failed": {"barrier for electrons": "an error in a change of 1.63 eV, against a bar of 0.50 and 1.60 for predicting no change"}}, "known_limit": "Against 12 measured cases on GaN and SiC, ten of this method's conduction edges were within about 0.8 eV, as often high as low. MgO's was about 3 eV too low, and that of an oxide of Al and Ti 1.5 eV too high. So a change in the barrier for electrons between insulators was no better than predicting none.", "caveats": ["By our own rule, a cell is partly crystallised if its cations' strongest Bragg peak is over half a perfect crystal's. Glassy ones have 0.15 to 0.4 of it, and some lie between.", "The hybrid's gaps of these glasses can miss those of real films by about 2 eV either way. Silica's is 9.9 eV against a measured 8.9 (Afanas'ev and Stesmans, 2000), and MgO's barriers on GaN are 2.3 eV for holes and 0.1 for electrons, against a measured 1.2 and 2.8 (Supardan and colleagues, 2019)."], "quench_ps": 13.8, "partly_crystallised": false, "density_g_cm3": 5.56, "optical_permittivity_zz": 5.509, "gap_ev": {"r2scan": 2.962, "hse06": 3.739, "dielectric_dependent_pbe0": 3.958, "dielectric_dependent_pbe0_with_vibrations": 3.715}, "cations": {"La": {"anions_around": 8.0, "median_bond_angstrom": 2.54}, "Zr": {"anions_around": 6.229, "median_bond_angstrom": 2.141}}, "largest_force_left_ev_angstrom": 0.187, "structure_from_learned_potential": {"lattice_angstrom": [[11.326, 0.0, 0.0], [0.0, 11.326, 0.0], [0.0, 0.0, 11.326]], "sites_fractional": [["O", 0.9171, 0.8402, 0.2705], ["La", 0.2001, 0.0309, 0.3792], ["Zr", 0.9954, 0.2617, 0.324], ["Zr", 0.3208, 0.9441, 0.1227], ["Zr", 0.6292, 0.5417, 0.7429], ["Zr", 0.6752, 0.8251, 0.7334], ["N", 0.0645, 0.3328, 0.1069], ["O", 0.8534, 0.8606, 0.7586], ["O", 0.0993, 0.7777, 0.7963], ["N", 0.2465, 0.6023, 0.0776], ["O", 0.6055, 0.2669, 0.9606], ["O", 0.5019, 0.3623, 0.3562], ["Zr", 0.4618, 0.2985, 0.8407], ["Zr", 0.6134, 0.8986, 0.2391], ["N", 0.9831, 0.5282, 0.6384], ["Zr", 0.9393, 0.6881, 0.752], ["La", 0.8344, 0.4565, 0.4945], ["Zr", 0.9514, 0.4693, 0.0453], ["La", 0.876, 0.8599, 0.4925], ["Zr", 0.6091, 0.6734, 0.4852], ["O", 0.5009, 0.4924, 0.1438], ["O", 0.5046, 0.6939, 0.0287], ["O", 0.391, 0.21, 0.4796], ["N", 0.9123, 0.2481, 0.4855], ["N", 0.6053, 0.1254, 0.5613], ["Zr", 0.7623, 0.3174, 0.8887], ["Zr", 0.0661, 0.4301, 0.7616], ["O", 0.6092, 0.7071, 0.8466], ["O", 0.6553, 0.8483, 0.5594], ["Zr", 0.5005, 0.9606, 0.5114], ["N", 0.0625, 0.9661, 0.516], ["O", 0.2465, 0.5879, 0.3489], ["Zr", 0.4288, 0.2005, 0.298], ["O", 0.3353, 0.2085, 0.7398], ["O", 0.6954, 0.75, 0.1829], ["Zr", 0.2338, 0.2741, 0.0862], ["O", 0.0034, 0.6262, 0.1317], ["Zr", 0.3478, 0.7544, 0.41], ["Zr", 0.1674, 0.6569, 0.9122], ["O", 0.9528, 0.3547, 0.8813], ["O", 0.6431, 0.4769, 0.5728], ["O", 0.4197, 0.3887, 0.6355], ["N", 0.3411, 0.6811, 0.8444], ["Zr", 0.3973, 0.4858, 0.2839], ["Zr", 0.1543, 0.6711, 0.2194], ["N", 0.4914, 0.9385, 0.1012], ["N", 0.7681, 0.6467, 0.407], ["O", 0.303, 0.3353, 0.2486], ["O", 0.3013, 0.1158, 0.1814], ["Zr", 0.4462, 0.8122, 0.8902], ["O", 0.2205, 0.4996, 0.8206], ["O", 0.4804, 0.0345, 0.3455], ["N", 0.3232, 0.9057, 0.5174], ["O", 0.1015, 0.2632, 0.695], ["O", 0.6415, 0.2935, 0.7344], ["Zr", 0.5835, 0.0902, 0.0321], ["O", 0.0409, 0.0956, 0.2623], ["Zr", 0.2568, 0.284, 0.5855], ["Zr", 0.1077, 0.5973, 0.5154], ["O", 0.829, 0.3187, 0.0563], ["O", 0.0232, 0.6395, 0.364], ["O", 0.8323, 0.1805, 0.2679], ["Zr", 0.6875, 0.6622, 0.0179], ["N", 0.1659, 0.163, 0.9579], ["N", 0.8362, 0.1501, 0.8568], ["N", 0.7276, 0.9944, 0.0959], ["O", 0.8096, 0.7709, 0.9654], ["O", 0.0239, 0.7447, 0.5893], ["O", 0.2547, 0.6881, 0.5761], ["O", 0.3551, 0.3555, 0.9828], ["Zr", 0.015, 0.1361, 0.5897], ["Zr", 0.4043, 0.5444, 0.9918], ["Zr", 0.829, 0.9535, 0.939], ["Zr", 0.1649, 0.8677, 0.6293], ["O", 0.4372, 0.1167, 0.9207], ["N", 0.9601, 0.0208, 0.0384], ["O", 0.7624, 0.6646, 0.677], ["O", 0.6648, 0.983, 0.8443], ["N", 0.004, 0.5749, 0.8864], ["N", 0.8371, 0.0564, 0.5957], ["O", 0.2107, 0.4598, 0.5897], ["O", 0.5071, 0.6471, 0.6443], ["N", 0.481, 0.4833, 0.8328], ["Zr", 0.8583, 0.6691, 0.2533], ["Zr", 0.3536, 0.5592, 0.6945], ["La", 0.699, 0.3594, 0.2128], ["Zr", 0.8861, 0.0101, 0.205], ["N", 0.1418, 0.213, 0.4611], ["O", 0.6936, 0.3062, 0.4241], ["O", 0.5626, 0.1924, 0.1809], ["O", 0.4627, 0.5959, 0.4093], ["N", 0.2547, 0.8263, 0.2545], ["O", 0.7345, 0.504, 0.8891], ["Zr", 0.7171, 0.1075, 0.7162], ["Zr", 0.5517, 0.3045, 0.54], ["N", 0.5189, 0.8142, 0.3878], ["O", 0.4909, 0.8874, 0.7356], ["Zr", 0.9881, 0.1915, 0.9842], ["O", 0.2931, 0.911, 0.9484], ["Zr", 0.2697, 0.0765, 0.8488], ["Zr", 0.7629, 0.1408, 0.444], ["O", 0.8984, 0.4187, 0.2974], ["O", 0.7877, 0.5469, 0.1209], ["O", 0.7405, 0.979, 0.3499], ["O", 0.1623, 0.0167, 0.7239]]}, "structure_after_r2scan": {"lattice_angstrom": [[11.947, 0.103, 0.327], [0.103, 10.908, 0.228], [0.327, 0.228, 10.935]], "sites_fractional": [["O", 0.9238, 0.8392, 0.2707], ["La", 0.1742, 0.041, 0.3627], ["Zr", 0.9972, 0.2824, 0.3096], ["Zr", 0.3531, 0.94, 0.1213], ["Zr", 0.6432, 0.492, 0.7781], ["Zr", 0.7051, 0.7724, 0.7824], ["N", 0.0803, 0.3447, 0.112], ["O", 0.8671, 0.8318, 0.765], ["O", 0.1034, 0.7423, 0.8047], ["N", 0.2938, 0.5696, 0.1025], ["O", 0.6228, 0.1986, 0.875], ["O", 0.5217, 0.3707, 0.3259], ["Zr", 0.4564, 0.2479, 0.8152], ["Zr", 0.607, 0.9461, 0.3057], ["N", 0.9954, 0.5072, 0.6409], ["Zr", 0.9539, 0.6519, 0.7577], ["La", 0.8314, 0.4547, 0.5281], ["Zr", 0.9624, 0.4752, 0.0717], ["La", 0.8645, 0.8591, 0.509], ["Zr", 0.6071, 0.6846, 0.4792], ["O", 0.5297, 0.5452, 0.1144], ["O", 0.4931, 0.8218, 0.0391], ["O", 0.3561, 0.1547, 0.4445], ["N", 0.9122, 0.2455, 0.4846], ["N", 0.5485, 0.1906, 0.6386], ["Zr", 0.7951, 0.281, 0.8801], ["Zr", 0.0851, 0.3935, 0.7584], ["O", 0.5752, 0.6608, 0.8656], ["O", 0.671, 0.7961, 0.6052], ["Zr", 0.4272, 0.0133, 0.5508], ["N", 0.0327, 0.9851, 0.5378], ["O", 0.2662, 0.5917, 0.3651], ["Zr", 0.454, 0.1933, 0.2687], ["O", 0.3233, 0.1933, 0.7219], ["O", 0.654, 0.7745, 0.2459], ["Zr", 0.2485, 0.2867, 0.0949], ["O", 0.0638, 0.6397, 0.0951], ["Zr", 0.353, 0.7615, 0.4429], ["Zr", 0.1686, 0.6253, 0.9263], ["O", 0.9752, 0.2707, 0.8475], ["O", 0.6253, 0.5095, 0.5725], ["O", 0.3901, 0.409, 0.5269], ["N", 0.346, 0.6577, 0.8491], ["Zr", 0.4075, 0.5079, 0.2664], ["Zr", 0.1845, 0.6723, 0.2204], ["N", 0.4938, 0.0155, 0.1894], ["N", 0.783, 0.6547, 0.4253], ["O", 0.3429, 0.3395, 0.2351], ["O", 0.2983, 0.1157, 0.1857], ["Zr", 0.4345, 0.8158, 0.8627], ["O", 0.2229, 0.4718, 0.8336], ["O", 0.5775, 0.1221, 0.3876], ["N", 0.2797, 0.9232, 0.5185], ["O", 0.106, 0.2408, 0.6466], ["O", 0.7579, 0.3561, 0.7169], ["Zr", 0.5861, 0.0749, 0.0284], ["O", 0.0291, 0.1137, 0.2238], ["Zr", 0.2436, 0.284, 0.5321], ["Zr", 0.1121, 0.5912, 0.5134], ["O", 0.8611, 0.3263, 0.0439], ["O", 0.0468, 0.634, 0.3491], ["O", 0.8289, 0.1952, 0.2567], ["Zr", 0.638, 0.7024, 0.0873], ["N", 0.1871, 0.1671, 0.9684], ["N", 0.8257, 0.1033, 0.8161], ["N", 0.735, 0.0039, 0.0867], ["O", 0.7508, 0.7759, 0.9673], ["O", 0.02, 0.7374, 0.587], ["O", 0.2333, 0.6925, 0.5838], ["O", 0.3805, 0.3408, 0.9778], ["Zr", 0.9573, 0.1273, 0.63], ["Zr", 0.4218, 0.5226, 0.9657], ["Zr", 0.841, 0.9514, 0.9309], ["Zr", 0.1394, 0.8688, 0.6388], ["O", 0.4276, 0.0877, 0.9363], ["N", 0.9647, 0.0034, 0.0256], ["O", 0.7835, 0.6068, 0.74], ["O", 0.6178, 0.9345, 0.8265], ["N", 0.0096, 0.5294, 0.8923], ["N", 0.7921, 0.0527, 0.5861], ["O", 0.2042, 0.4539, 0.6064], ["O", 0.4471, 0.6682, 0.5894], ["N", 0.4744, 0.4395, 0.7737], ["Zr", 0.8791, 0.6598, 0.2735], ["Zr", 0.3477, 0.5434, 0.6798], ["La", 0.6996, 0.3776, 0.189], ["Zr", 0.88, 0.0105, 0.1992], ["N", 0.1471, 0.2697, 0.3889], ["O", 0.7024, 0.3366, 0.4236], ["O", 0.5755, 0.2304, 0.1266], ["O", 0.4855, 0.6384, 0.3563], ["N", 0.2685, 0.8349, 0.2569], ["O", 0.6784, 0.4225, 0.9393], ["Zr", 0.6752, 0.0834, 0.7224], ["Zr", 0.5486, 0.3481, 0.5196], ["N", 0.5029, 0.8729, 0.4482], ["O", 0.397, 0.942, 0.7293], ["Zr", 0.0244, 0.1821, 0.0133], ["O", 0.2928, 0.8908, 0.9564], ["Zr", 0.2618, 0.0543, 0.843], ["Zr", 0.761, 0.1601, 0.4314], ["O", 0.9156, 0.4559, 0.2769], ["O", 0.7861, 0.5854, 0.1344], ["O", 0.7652, 0.9822, 0.3569], ["O", 0.1317, 0.996, 0.7637]]}, "run_times": ["r²SCAN and HSE06 on the channel's crystal in our DFT code (4 atoms): 11 s on 16 vCPUs (Intel Xeon).", "melt, quench and vibrations of the glass with PET-MAD, 6 runs (105 atoms): 1,025 to 2,297 s each on 4 vCPUs (AMD EPYC, Intel Xeon).", "r²SCAN relaxation of the glass in our DFT code, 6 runs (105 atoms): 281 to 711 s each on 16 vCPUs (AMD EPYC, Intel Xeon).", "levels of the glass in our DFT code, once with HSE06 and twice with dielectric-dependent PBE0, 6 runs (105 atoms): 314 to 568 s each on 16 vCPUs (AMD EPYC, Intel Xeon).", "melt and quench of the insulator on the channel with PET-MAD, 10 runs (284 atoms): 699 to 1,599 s each on 16 vCPUs (AMD EPYC, Intel Xeon).", "r²SCAN relaxation of the stack in our DFT code, 10 runs (374 atoms): 461 to 2,555 s each on 16 vCPUs (AMD EPYC, Intel Xeon)."]}